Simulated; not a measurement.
{"formula": "Fe6CoGe", "space_group": "R-3m", "property": "electric field gradients and quadrupole couplings", "method": {"name": "r²SCAN", "program": "dft", "known_error": "In our tests on 74 crystals, none a known magnet or with a U, 83 quadrupole couplings lay typically 10% from the measured ones, but small ones can be far off, and in four salts with nearly degenerate d orbitals Fe's Mössbauer splittings were mostly 1.6 to 3 times too large."}, "notes": ["The gradients are for atoms at rest. Vzz is the tensor's principal value of largest size. A coupling is the size of eQVzz/h, for the isotope's tabulated quadrupole moment Q (Stone, IAEA, INDC(NDS)-0833, 2021). A site's number counts its element's sites in the structure's order.", "The gradients are those of the magnetic state, whose order, uneven filling of the orbitals or slight distortion can give a site a gradient or an asymmetry that the structure's symmetry forbids. Where it makes a site's atoms differ, the largest is given. An NQR line leaves out the hyperfine field of that order, which would split it.", "The remaining notes are on the crystal's structure and ground state.", "r²SCAN puts the magnetic metals Cr, Fe and Co too low in energy beside many of their compounds, so one that has been made can seem unstable, most of all where that element is among its competing phases.", "r²SCAN can give a metal moments that are too large, or that the real one lacks, and can choose the wrong order."], "caution": "Some of these results are doubtful; see the notes after them.", "structure": {"cell": {"a": 4.051, "c": 19.955}, "sites": [["Fe", "6c", 0, 0, 0.1215], ["Fe", "6c", 0, 0, 0.2478], ["Fe", "6c", 0, 0, 0.3722], ["Co", "3a", 0, 0, 0], ["Ge", "3b", 0, 0, 0.5]], "relaxed_in": "r²SCAN", "starting_structure": "a calculated one from the Alexandria database"}, "values": {"sites": {"Fe1": {"Vzz_1e21_V_per_m2": -0.65, "asymmetry": 0.0}, "Fe2": {"Vzz_1e21_V_per_m2": 0.08, "asymmetry": 0.0}, "Fe3": {"Vzz_1e21_V_per_m2": 2.47, "asymmetry": 0.0}, "Co": {"Vzz_1e21_V_per_m2": -0.11, "asymmetry": 0.0, "Vzz_axis": "along c (towards a neighbouring Fe)", "isotope": "59Co", "quadrupole_coupling_size_MHz": 1.14, "highest_NQR_line_MHz": 0.245}, "Ge": {"Vzz_1e21_V_per_m2": 0.9, "asymmetry": 0.0, "isotope": "73Ge", "quadrupole_coupling_size_MHz": 4.29, "highest_NQR_line_MHz": 0.715}}}, "ground_state": {"method": "r²SCAN", "program": "dft", "energy_above_hull_meV_per_atom": 20, "magnetic_order": "ferromagnetic"}, "notes_on_the_results": {"notes": ["At Co, a coarser mesh of k-points changes the gradient by 12%.", "By Löwdin's projections, Co's d orbitals hold 7.73 electrons, and dxy + dx²−y² − (dxz + dyz)/2 − dz² is +0.02, with z along the axis of Vzz. These counts move charge from anions to cations, so they compare only between sites with like neighbours, and to about 0.03 electron. A positive imbalance makes Vzz more positive, but uneven p orbitals, which aren't counted, often outweigh it.", "At Fe1, Fe2, Fe3 and Ge, a coarser mesh of k-points may change the gradient by up to a quarter, or by 0.04 × 10²¹ V/m² where it is small."]}, "run_times": {"this_property": ["r²SCAN single point with electric field gradients, 2 runs (8 atoms, spin-polarised): 52 s (2,048 k-points) and 2.4 min (4,000 k-points) on 16 vCPUs.", "r²SCAN single point (8 atoms, 864 k-points, spin-polarised): 1.7 min on 4 vCPUs (AMD EPYC).", "Together these used 59 vCPU-minutes."]}}